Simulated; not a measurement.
{"formula": "Mg3ZnO4", "space_group": "P-43m", "property": "point defect", "of": {"defect": "Mg on Zn's site"}, "method": {"name": "HSE06 supercell at one k-point, with the atoms held where r²SCAN left them after a search in PBEsol, and corrected for its size", "program": "VASP 6.6.1, with our DFT code for the band gap and the permittivities, and pydefect 0.10.1 for the correction"}, "notes": ["An electron that might trap itself beside it wasn't sought.", "The remaining notes are on the crystal's structure and ground state.", "The gap in r²SCAN is typically 20 to 30% too narrow, by our tests."], "caution": "Some of these results are doubtful; see the notes after them.", "values": {"stable_charges": null, "transition_levels": null}, "structure": {"cell": {"a": 4.557}, "sites": [["Mg", "3c", 0, 0.5, 0.5], ["Zn", "1a", 0, 0, 0], ["O", "4e", 0.2518, 0.2518, 0.2518]], "relaxed_in": "r²SCAN", "starting_structure": "a calculated one from the Alexandria database"}, "ground_state": {"method": "r²SCAN", "program": "our DFT code", "energy_above_hull_meV_per_atom": 107, "magnetic_order": "none"}, "notes_on_the_results": {"notes": ["Charges from +2 to −2 were calculated, in a supercell of 72 atoms whose images lie 10.2 Å apart. There, at one mean-value k-point, away from Γ, VASP relaxed 16 defect structures with PBEsol, and then, with r²SCAN, the best at each charge that the defect held. A relaxation stops, often at its first step in the second functional, once it is predicted to gain under 4 meV more in the first or 8 meV in the second, and that gain is counted. One that runs out of steps may have up to 50 meV left. The size correction (after Kumagai and Oba) uses a static permittivity of 6.3.", "VASP then ran HSE06 on two of the defect's structures and on the perfect cell, with the atoms held. Those are the states that were stable in r²SCAN or might become so, and the hybrid hasn't tested any other charge. The valence-band top is the perfect cell's highest level, moved by r²SCAN's step from its k-point to the true top, and the gap of 4.5 eV is HSE06's by our DFT code.", "Its levels in HSE06 aren't settled, since the study in r²SCAN, with self-interaction taken out, traps a hole on it, and the hybrid binds it less than that study does, and by under 0.6 eV if at all, on a structure from that study.", "Counting from the valence-band top, the study from r²SCAN's energies, in the same gap, has (+1/0) at 0.47 eV. That study's energy at a charge of +1 isn't plain r²SCAN's, whose self-interaction tends to spread a carrier. The trapped hole's energy is taken from its orbital, as calculated in the same structure without that carrier. Not all of that study's levels are settled.", "These further numbers aren't settled. A state at a charge of +1 isn't counted, since some of the charge is in a band. If it is counted, then by HSE06's own states, at +1 and 0, (+1/0) lies 0.16 eV inside the valence band, and the charge is 0 throughout the gap. The energy of so spread a hole depends on the cell. At its one k-point, the perfect crystal's highest filled level lies 0.03 eV below the valence-band top, and the hole gains up to 0.15 eV by exchange with itself.", "The remaining notes are on the crystal's structure and ground state.", "Another structure of this formula, one from the Materials Project in space group Pm-3m, lies 85 meV per atom below the crystal."], "on_the_method": {"known_error": "This sort of defect wasn't checked systematically, but donors' levels deeper than 0.1 eV were 0.3 eV from measured ones on average, and anion vacancies' 0.5 eV."}}, "run_times": {"this_property": ["Our DFT code, r²SCAN single point (8 atoms, 5×5×5 k-mesh): 5 s on 4 vCPUs (AMD EPYC).", "Our DFT code, HSE06 single point with band energies (8 atoms, 54 k-points, bands at 1 k-point): 9 s on 16 vCPUs (AMD EPYC).", "Our DFT code, r²SCAN single point with band energies (8 atoms, 256 k-points, bands at 4 k-points): 7 s on 4 vCPUs (AMD EPYC).", "Our DFT code, r²SCAN DFPT Γ-point phonons, permittivity and Born charges with their ground state (8 atoms, 5×5×5 k-mesh, further k-points of its own for the field's response): 24 s on 4 vCPUs (AMD EPYC).", "pydefect, finite-size charge corrections, 16 runs: 2 to 3 s each on 4 vCPUs (AMD EPYC), summing to 45 s.", "Its runs, timed or not, include those on the perfect crystal, and the semilocal search for the defect's structures."]}}